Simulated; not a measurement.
{"formula": "RbLa2Br6", "space_group": "C2/m", "property": "band gap", "method": {"name": "HSE06, without phonons or spin–orbit coupling", "program": "dft", "known_error": "We have no test on such magnets, and in our tests on 44 magnetic insulators of 3d metals HSE06 missed the measured gap by 0.7 eV on average."}, "notes": ["Whether the gap is direct is judged in the zone of the magnetic cell, which is twice as large as the crystal's primitive cell and folds its bands.", "The remaining notes are on the crystal's structure and ground state.", "r²SCAN+rVV10 can choose the wrong magnetic order, or give one to a crystal that really has none."], "caution": "The crystal's structure or ground state is in some doubt; see the notes after the results.", "structure": {"cell": {"a": 7.139, "b": 10.198, "c": 8.294, "beta": 100.42}, "sites": [["Rb", "2a", 0, 0, 0], ["La", "4h", 0, 0.2526, 0.5], ["Br", "4i", 0.2276, 0, 0.4009], ["Br", "8j", 0.1905, 0.317, 0.2128]], "relaxed_in": "r²SCAN+rVV10", "starting_structure": "a calculated one from the Alexandria database"}, "values": {"band_gap_eV": 0.67, "gap_type": "indirect", "least_direct_gap_eV": 0.91, "sizes_of_the_largest_moments_within_atomic_spheres_μB": {"La": 0.14}}, "ground_state": {"method": "r²SCAN+rVV10", "program": "dft", "energy_above_hull_meV_per_atom": 43, "band_gap_eV": 0.48, "magnetic_order": "antiferromagnetic"}, "notes_on_the_results": {"notes": ["The remaining notes are on the crystal's structure and ground state.", "In its magnetic order, a distortion strains the crystal by up to 0.3% and shifts atoms by up to 0.03 Å, which is averaged out in the structure that is given."]}, "run_times": {"this_property": ["HSE06 single point with band energies (18 atoms, 18 k-points, bands at 8 k-points, spin-polarised): 77 s on 32 vCPUs (Intel Xeon)."]}}